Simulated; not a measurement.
{"formula": "Zr3Pd4Sb4", "space_group": "I-42m", "property": "infrared spectrum", "method": {"name": "r²SCAN, from the harmonic vibrations at Γ and the Born charges", "program": "dft", "known_error": "In our tests of r²SCAN on 200 measured infrared and Raman lines of 41 crystals, half of the frequencies were within 1.6% and nine in ten within 7%, soft ones worst, but no intensity was compared with a measurement."}, "notes": ["By symmetry, the optical modes are 3A1 + 2B1, seen in Raman spectra alone; 5B2 + 9E, seen in both Raman and infrared spectra; and 2A2, seen in neither.", "Only a few kinds of bond are examined in naming a mode's motion, so it may also stretch others.", "The lines are at their harmonic, transverse frequencies. Stability away from Γ wasn't calculated. Intensities are areas, averaged over directions and for a mole of the formula as it's written. A relative one has the largest as 100, and is null where symmetry forbids the line. Brackets give the direction of the field that is absorbed. Only the main shares of the kinetic energy are given.", "The values leave out spin–orbit coupling."], "caution": "The crystal's structure or ground state is in some doubt; see the notes after the results.", "structure": {"cell": {"a": 6.347, "c": 12.518}, "sites": [["Zr", "2a", 0, 0, 0], ["Zr", "4d", 0, 0.5, 0.25], ["Pd", "8i", 0.2401, 0.2401, 0.1288], ["Sb", "4c", 0, 0.5, 0], ["Sb", "4e", 0, 0, 0.2604]], "relaxed_in": "r²SCAN", "starting_structure": "a calculated one from the Open Quantum Materials Database"}, "values": {"infrared_active_lines": 14, "strongest_line_cm-1": 202, "its_intensity_km_per_mol": 893, "total_intensity_km_per_mol": 1623, "highest_polar_longitudinal_frequency_cm-1": 219, "lines": [{"frequency_cm-1": 94, "symmetry": "E (⊥ c)", "relative_intensity": 0, "raman_active": true, "kinetic_energy": "Sb 65%, Pd 31%"}, {"frequency_cm-1": 99, "symmetry": "A1", "relative_intensity": null, "raman_active": true, "kinetic_energy": "Sb 68%, Pd 32%"}, {"frequency_cm-1": 110, "symmetry": "E (⊥ c)", "relative_intensity": 2, "raman_active": true, "kinetic_energy": "Pd 67%, Sb 29%"}, {"frequency_cm-1": 116, "symmetry": "A2", "relative_intensity": null, "raman_active": false, "kinetic_energy": "Pd 51%, Sb 49%"}, {"frequency_cm-1": 117, "symmetry": "E (⊥ c)", "relative_intensity": 0, "raman_active": true, "kinetic_energy": "Sb 72%, Zr 18%"}, {"frequency_cm-1": 120, "symmetry": "B2 (∥ c)", "relative_intensity": 0, "raman_active": true, "kinetic_energy": "Sb 74%, Zr 25%"}, {"frequency_cm-1": 129, "symmetry": "B1", "relative_intensity": null, "raman_active": true, "kinetic_energy": "Pd 80%, Zr 20%"}, {"frequency_cm-1": 137, "symmetry": "E (⊥ c)", "relative_intensity": 2, "raman_active": true, "kinetic_energy": "Zr 52%, Sb 42%"}, {"frequency_cm-1": 139, "symmetry": "E (⊥ c)", "relative_intensity": 1, "raman_active": true, "kinetic_energy": "Pd 38%, Sb 32%, Zr 30%", "motion": "stretches Pd–Sb"}, {"frequency_cm-1": 142, "symmetry": "B2 (∥ c)", "relative_intensity": 0, "raman_active": true, "kinetic_energy": "Pd 81%, Zr 17%"}, {"frequency_cm-1": 159, "symmetry": "A1", "relative_intensity": null, "raman_active": true, "kinetic_energy": "Pd 99%", "motion": "stretches Pd–Sb"}, {"frequency_cm-1": 172, "symmetry": "B2 (∥ c)", "relative_intensity": 4, "raman_active": true, "kinetic_energy": "Sb 54%, Pd 35%", "motion": "stretches Pd–Sb"}, {"frequency_cm-1": 177, "symmetry": "E (⊥ c)", "relative_intensity": 13, "raman_active": true, "kinetic_energy": "Sb 57%, Pd 37%", "motion": "stretches Pd–Sb"}, {"frequency_cm-1": 178, "symmetry": "A1", "relative_intensity": null, "raman_active": true, "kinetic_energy": "Pd 69%, Sb 31%", "motion": "stretches Pd–Sb"}, {"frequency_cm-1": 186, "symmetry": "A2", "relative_intensity": null, "raman_active": false, "kinetic_energy": "Sb 51%, Pd 49%", "motion": "stretches Pd–Sb"}, {"frequency_cm-1": 193, "symmetry": "B1", "relative_intensity": null, "raman_active": true, "kinetic_energy": "Zr 80%, Pd 20%"}, {"frequency_cm-1": 200, "symmetry": "B2 (∥ c)", "relative_intensity": 52, "raman_active": true, "kinetic_energy": "Zr 60%, Pd 40%"}, {"frequency_cm-1": 202, "symmetry": "E (⊥ c)", "relative_intensity": 100, "raman_active": true, "kinetic_energy": "Zr 58%, Pd 38%"}, {"frequency_cm-1": 206, "symmetry": "B2 (∥ c)", "relative_intensity": 5, "raman_active": true, "kinetic_energy": "Zr 64%, Sb 29%"}, {"frequency_cm-1": 212, "symmetry": "E (⊥ c)", "relative_intensity": 2, "raman_active": true, "kinetic_energy": "Zr 57%, Sb 25%, Pd 18%"}, {"frequency_cm-1": 219, "symmetry": "E (⊥ c)", "relative_intensity": 0, "raman_active": true, "kinetic_energy": "Zr 47%, Sb 33%, Pd 20%"}]}, "ground_state": {"method": "r²SCAN", "program": "dft", "energy_above_hull_meV_per_atom": 0, "magnetic_order": "none"}, "notes_on_the_results": {"notes": ["The Born charges, as means over directions and each element's atoms, are 2.76 for Zr, −2.70 for Pd and 0.63 for Sb. A line's dipole needn't follow from the mean Born charges, since their principal values run from 2.16 to 3.16 for Zr and from 0.04 to 1.18 for Sb.", "The remaining notes are on the crystal's structure and ground state.", "Without spin–orbit coupling, a narrow gap in r²SCAN of a compound of Sb, Te, Hg or Tl can be too wide as well as too narrow."]}, "run_times": {"this_property": ["r²SCAN DFPT Γ-point phonons, permittivity and Born charges with their ground state (11 atoms, 5×5×5 k-mesh, further k-points of its own for the field's response): 79 s on 16 vCPUs (AMD EPYC)."]}}